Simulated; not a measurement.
{"formula": "Sr2OsH6", "space_group": "Fm-3m", "property": "surface energy and band edges", "of": {"face": "(3 3 1)", "termination": "2 H, with SrH at 0.77 Å beneath it as cut"}, "method": {"name": "r²SCAN on a slab, with HSE06 for the band edges that are marked so", "program": "dft", "known_error": "In our tests on ten faces, ionisation energies were on average 0.4 eV off in HSE06 and 0.8 in r²SCAN, and up to 1.1 and 1.7 too low (MgO), and seven faces' affinities 0.3 and 0.4 eV off on average, and up to 0.9 and 1.2; the surface energy is untested."}, "notes": ["The band edges are the crystal's own, and leave out the face's states in the gap.", "The cut isn't flat, but goes round some atoms.", "The cut breaks 28.5 Sr–H (2.70 Å) bonds per nm², for the two new faces together.", "The slab is bare and stoichiometric. A learned potential (PET-OMat) chose its cut and starting positions, from which r²SCAN relaxed it, with its middle held. A reconstruction may have been missed.", "The remaining notes are on the crystal's structure and ground state.", "The gap in r²SCAN is typically 20 to 30% too narrow, by our tests.", "With spin–orbit coupling a gap in r²SCAN is usually too narrow, so it needn't be nearer the real one than the gap without."], "values": {"surface_energy_J_per_m2": 0.74, "ionisation_energy_eV": 4.08, "electron_affinity_eV": 1.3, "ionisation_energy_hse06_eV": 4.68, "electron_affinity_hse06_eV": 1.01, "gap_at_face_eV": 2.0, "filled_surface_states_above_valence_top_eV": 0.57, "empty_surface_states_below_conduction_bottom_eV": 0.22, "tensile_surface_stress_averaged_over_directions_N_per_m": 0.6, "outer_atoms_move_out_from_slab_middle_A": {"H": -0.12}}, "structure": {"cell": {"a": 7.617}, "sites": [["Sr", "8c", 0.25, 0.25, 0.25], ["Os", "4a", 0, 0, 0], ["H", "24e", 0.2263, 0, 0]], "relaxed_in": "r²SCAN", "starting_structure": "a calculated one from the Materials Project", "slab": {"atoms": 81, "thickness_A": 15.7, "surface_cell": {"a": 5.39, "b": 12.04, "gamma": 77.1}}}, "ground_state": {"method": "r²SCAN", "program": "dft", "energy_above_hull_meV_per_atom": 0, "magnetic_order": "none"}, "notes_on_the_results": {"notes": ["The values leave out spin–orbit coupling, which takes the crystal's gap from 2.78 to 2.53 eV, and can move both band edges."]}, "run_times": {"this_property": ["The learned potential PET-OMat, first guess at the structure, which DFT may not use (9 atoms): 12 s on 4 vCPUs (AMD EPYC).", "The learned potential PET-OMat, screening and relaxations of candidate slabs, 3 runs (at most 128 atoms): from 46 s (1 face) to 3.8 min (8 faces) on 16 vCPUs (AMD EPYC), summing to 6.0 min.", "r²SCAN relaxation in a fixed cell (27 atoms, 9 k-points, cell with vacuum, 5 steps): 19 s on 4 vCPUs (Intel Xeon).", "r²SCAN relaxation in a fixed cell, 5 runs (9 k-points, cell with vacuum): from 15 s (45 atoms, 2 steps) to 25 s (54 atoms, 5 steps) on 16 vCPUs, summing to 95 s.", "r²SCAN single point, 9 runs: from 7 s (9 atoms, 96 k-points) to 32 s (54 atoms, 3 k-points, cell with vacuum) on 4 vCPUs (Intel Xeon), summing to 2.7 min.", "r²SCAN single point, 3 runs (cell with vacuum): from 10 s (54 atoms, 8 k-points) to 14 s (81 atoms, 8 k-points) on 16 vCPUs, summing to 35 s.", "r²SCAN single point with band energies, 3 runs (cell with vacuum): from 10 s (45 atoms, 16 k-points, bands at 12 k-points) to 60 s (54 atoms, 12 k-points, bands at 22 k-points) on 16 vCPUs, summing to 2.1 min.", "r²SCAN single point with band energies, 2 runs (9 atoms, bands at 1 k-point): 5 s (5×5×5 k-mesh) and 5 s (4×4×4 k-mesh) on 4 vCPUs (Intel Xeon).", "HSE06 single point with band energies (9 atoms, 5×5×5 k-mesh, bands at 2 k-points): 5 s on 16 vCPUs (AMD EPYC).", "HSE06 single point, 3 runs (cell with vacuum): from 16 s (36 atoms, 6 k-points) to 89 s (54 atoms, 3 k-points) on 16 vCPUs, summing to 2.2 min.", "Together these used 3.6 vCPU-hours.", "These runs were for 3 cuts of its faces together."]}}